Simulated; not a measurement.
{"formula": "K4PaNp3O12", "space_group": "R-3", "property": "magnetic ground state among collinear orders", "method": {"name": "r²SCAN+U (U = 1 eV on Np)", "program": "dft", "known_error": "Our tests don't give its error for the magnetic order of a compound of Np or Pu, and it can choose the wrong order, or give one to a crystal that really has none."}, "notes": ["The moments are spins alone, and a site's is that within a sphere whose radius is about 0.4 of its atom's shortest bond.", "A label such as O1 counts that element's sites, in the structure's order.", "The values with spin–orbit coupling rest on a further run, with no atom moved and the spins started along c. All the others leave it out. A small change in an actinide's spin doesn't show that the coupling matters little.", "Few compounds of Pa have been made, so a missing competing phase is likelier than usual.", "The moments on neptunium are the spins alone, without the orbital moment, which opposes the spin and is usually as large or larger. The real moments on neptunium, and their order, may be quite different, or they may vanish.", "With spin–orbit coupling a gap in r²SCAN+U is usually too narrow, so it needn't be nearer the real one than the gap without."], "caution": "Some of these results are doubtful; see the notes after them.", "structure": {"cell": {"a": 12.192, "c": 7.505}, "sites": [["K", "3a", 0, 0, 0], ["K", "9e", 0.5, 0, 0], ["Pa", "3b", 0, 0, 0.5], ["Np", "9d", 0.5, 0, 0.5], ["O", "18f", 0.0074, 0.2537, 0.9811], ["O", "18f", 0.0754, 0.9075, 0.6665]], "relaxed_in": "r²SCAN+U (U = 1 eV on Np)", "starting_structure": "a calculated one from the Alexandria database"}, "values": {"magnetic_order": "ferromagnetic", "kind_of_order_is_decided_in_this_method": true, "net_moment_μB_per_formula_unit": 6.0, "magnetisation_T": 0.22, "site_moments_μB": {"Np": 1.76, "O1": -0.08, "O2": -0.03}, "with_spin_orbit": {"sizes_of_spin_moments_μB": {"Np": 1.63}, "net_spin_moment_μB_per_formula_unit": 5.63}, "without_it_on_the_same_k_points": {"sizes_of_spin_moments_μB": {"Np": 1.76}, "net_spin_moment_μB_per_formula_unit": 6.0}, "list_of_orders": [{"order": "parallel spins", "energy_meV_per_magnetic_atom": 0}, {"order": "spins opposed in 1/6 of the Np–Np pairs at 4.32 Å and 1/3 at 6.10 Å", "energy_meV_per_magnetic_atom": 1.0}, {"order": "spins opposed in 1/3 of the Np–Np pairs at 4.32 Å and 1/3 at 6.10 Å", "energy_meV_per_magnetic_atom": 2.3}, {"order": "spins opposed in 1/3 of the Np–Np pairs at 4.32 Å and 2/3 at 6.10 Å", "energy_meV_per_magnetic_atom": 2.9}, {"order": "spins opposed in all of the Np–Np pairs at 4.32 Å and none at 6.10 Å", "energy_meV_per_magnetic_atom": 8.0}]}, "ground_state": {"method": "r²SCAN+U", "program": "dft", "energy_above_hull_meV_per_atom": 19}, "notes_on_the_results": {"notes": ["By their coarse meshes of k-points, the list's energies can be several meV off.", "The crystal's relaxation began in space group Im-3m with 20 atoms in the primitive cell, and didn't keep that symmetry.", "The pairs that O bridges at over 140° are Np–O–Np at 4.32 Å (176°).", "This is the lowest state found from seven collinear starts. The list's distances and energies, per Np, are from rougher runs with fewer k-points, on the structure relaxed from parallel spins. With the two compared states relaxed and with the full k-points, the best other state of short period (spins opposed in 1/3 of the pairs at 4.32 Å and 1/3 at 6.10 Å) lies 2.5 meV per Np higher. An order that turns over less often, as with two layers up and two down, or unevenly, as with one spin in four, lies closer to parallel spins, at +1.3 meV per Np with the full k-points, but isn't counted as the best other state. The list leaves out further states, from +5.8 up.", "The electrons with a U may settle in several states, and this is the lowest that a search found in this cell. The orbitals with a U have less symmetry than the starting structure, and the atoms were free to follow. An order of f orbitals can distort a crystal far more here than it really does. A run that starts from free atoms' orbitals, with high parallel spins, ends instead in another insulating state. That lies 21 meV per atom above the lowest state that a search of the orbitals finds, with both on a starting guess that a learned potential had relaxed and DFT hadn't."]}}